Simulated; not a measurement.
{"formula": "Cs2Cd2Te2Se", "space_group": "C2/m", "property": "effective masses", "method": {"name": "r²SCAN+rVV10 without spin–orbit coupling or phonons, as the bare bands' conductivity masses, averaged over each edge's carriers at 300 K", "program": "The DFT code and BoltzTraP2 26.3.1", "known_error": "In our tests against HSE06 with spin–orbit coupling, r²SCAN's mean masses were 8% off for the electrons of 12 semiconductors and 13% off for the holes of nine, which were mostly too light."}, "notes": ["A carrier's mass is the harmonic mean over directions.", "The distance to the next band is the least at one k-point, among the states within 0.1 eV of the edge.", "Spin–orbit coupling on its heavy atoms can change the masses markedly.", "Coordinates of k are in the reciprocal axes of the conventional cell.", "The remaining notes are on the crystal's structure and ground state.", "The gap in r²SCAN+rVV10 is typically 20 to 30% too narrow, by our tests.", "With spin–orbit coupling a gap in r²SCAN+rVV10 is usually too narrow, so it needn't be nearer the real one than the gap without."], "caution": "Some of these results are doubtful; see the notes after them.", "structure": {"cell": {"a": 14.918, "b": 4.662, "c": 9.067, "beta": 121.89}, "sites": [["Cs", "4i", 0.4413, 0, 0.6735], ["Cd", "4i", 0.1927, 0, 0.0727], ["Te", "4i", 0.1877, 0, 0.7435], ["Se", "2a", 0, 0, 0]], "relaxed_in": "r²SCAN+rVV10", "starting_structure": "a calculated one from the Alexandria database"}, "values": {"electron_mass_mₑ": 0.41, "electron_masses_by_direction_mₑ": {"along b": 0.21, "at 7° from a": 0.45, "at 7° from the normal to the ab plane": 3.5}, "electron_density_of_states_mass_mₑ": 1.0, "effective_density_of_conduction_states_at_300_K_per_cm3": 2.6e+19, "conduction_bottom_at": "zone-boundary point k = (1, 0, 0)", "distance_to_the_next_conduction_band_eV": 0.63, "hole_mass_mₑ": 1.0, "hole_masses_by_direction_mₑ": {"along b": 0.43, "at 15° from the normal to the ab plane": 2.0, "at 15° from a": 12}, "hole_density_of_states_mass_mₑ": 1.8, "effective_density_of_valence_states_at_300_K_per_cm3": 5.9e+19, "valence_top_at": "Γ", "distance_to_the_next_valence_band_eV": 0.17}, "ground_state": {"method": "r²SCAN+rVV10", "program": "dft", "energy_above_hull_meV_per_atom": 25, "magnetic_order": "none"}, "notes_on_the_results": {"notes": ["HSE06 puts the conduction bottom at Γ, so the electrons' masses may differ from these."]}, "run_times": {"this_property": ["r²SCAN+rVV10 single point with band energies, 2 runs (7 atoms, 45 k-points): 14 s (bands at 1 k-point) and 30 s (bands at 58 k-points) on 4 vCPUs (Intel Xeon).", "r²SCAN+rVV10 single point with band energies, 5 runs (7 atoms, 45 k-points): from 10 s (bands at 163 k-points) to 38 s (bands at 320 k-points) on 16 vCPUs (Intel Xeon), summing to 1.8 min.", "BoltzTraP2, band interpolation and Boltzmann transport (7 atoms, 4 bands, 693 irreducible k-points): 18 s on 4 vCPUs (AMD EPYC).", "Together these used 33 vCPU-minutes."]}}